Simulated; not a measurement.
{"formula": "Y6Pd5Pt", "space_group": "Cmmm", "property": "orbital make-up of the electronic states", "method": {"name": "r²SCAN, with Löwdin's projections of the states", "program": "our DFT code", "known_error": "In our tests on 61 crystals, our DFT code and VASP agreed within 0.05 eV on a centre and 1 point on a share nine times in ten, but another choice of orbitals often changes a share by 10 to 60% of itself, and typically moves a centre by 0.1 eV, or by 0.3 for an early metal's d and 0.7 for a metal's p."}, "notes": ["Our DFT code projects the states on free atoms' orbitals, made orthogonal by Löwdin's method, and our own script averages over energy, so counts and shares are approximate.", "A shell's centre is the mean energy of the middle 80% of its filled states, over all its element's atoms, and its marks are the means around their 10% and 90% points. Its count includes its share of the bonds, so a formally empty shell has one too.", "Energies are from the Fermi level, and states are counted down to −12 eV, or −17 for Y 4d. A shell may have gaps between its marks, so its centre is a mean and needn't be a level. Weight in a distant band can pull a mark far out, and the centre too.", "Densities of states are of both spins, and are converged to about 5%, except beside narrow peaks and in dips. Those at the Fermi level are averaged over about 0.1 eV, so beside a steep edge they take in its tail.", "The rest of the states lies in shells that aren't named, such as most elements' outer s, or in no orbital, as between the atoms. Most metals' empty p shells aren't projected on, so their neighbours' counts and shares take in part of that weight.", "The d shell of Y is wide enough to take in part of the neighbours' states, so its weight in the filled states and at the Fermi level can be too high.", "These states are calculated without spin–orbit coupling, which would split Pt 5d."], "values": {"filled_shells": {"Y 4d": {"electrons_per_atom": 2.0, "centre_eV": -2.57, "lower_mark_eV": -4.4, "upper_mark_eV": -0.3}, "Pd 4d": {"electrons_per_atom": 9.3, "centre_eV": -3.41, "lower_mark_eV": -4.2, "upper_mark_eV": -2.4}, "Pt 5d": {"electrons_per_atom": 9.0, "centre_eV": -3.64, "lower_mark_eV": -4.4, "upper_mark_eV": -2.5}}, "states_at_the_fermi_level_per_eV_per_atom": 0.58, "mean_states_per_eV_per_atom_in_ranges_from_the_fermi_level": {"−1.5 to 0 eV": 0.45, "−0.3 to 0 eV": 0.54, "0 to 0.3 eV": 0.6, "0 to 1.5 eV": 0.91}, "shares_at_the_fermi_level_percent": {"Y 4d": 57, "Pd 4d": 13, "Pt 5d": 3, "the rest": 27}, "states_at_the_fermi_level_per_eV_per_atom_of_its_element": {"Y 4d": 0.66, "Pd 4d": 0.18, "Pt 5d": 0.19}}, "structure": {"cell": {"a": 4.942, "b": 14.835, "c": 6.992}, "sites": [["Y", "4k", 0, 0, 0.2528], ["Y", "8n", 0, 0.3345, 0.2509], ["Pd", "2b", 0.5, 0, 0], ["Pd", "4i", 0, 0.1654, 0], ["Pd", "4j", 0, 0.1698, 0.5], ["Pt", "2c", 0.5, 0, 0.5]], "relaxed_in": "r²SCAN", "starting_structure": "a calculated one from the Alexandria database"}, "ground_state": {"method": "r²SCAN", "program": "our DFT code", "energy_above_hull_meV_per_atom": 39, "magnetic_order": "none"}, "notes_on_the_results": {"notes": ["Within 1.5 eV of the Fermi level the density of states, per eV and atom and averaged over about 0.1 eV, is highest (1.52) at +1.35 eV. Within 1.5 eV of the Fermi level it is lowest (0.35) at −1.10 eV."]}, "run_times": {"this_property": ["Our DFT code, r²SCAN single point with density of states (12 atoms, 320 k-points, 1,960-point k-mesh for the density of states): 51 s on 16 vCPUs (AMD EPYC)."]}}